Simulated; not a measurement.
{"property": "adsorption energy", "adsorbate": "MoF6", "adsorbate_name": "molybdenum hexafluoride", "adsorbate_formula": "F6Mo", "surface": "a free monolayer of WSe₂", "series": ["Adsorption of compounds of Mo on a free monolayer of WSe₂, changing the ligands", "Adsorption of the compounds MF6 on a free monolayer of WSe₂, changing the central atom M", "Adsorption of MoF6 on layered materials, changing the material"], "definition": "The energy of the slab with one adsorbate, less those of the relaxed clean slab and the free adsorbate, so that a negative one means binding. It has no zero-point, thermal or spin–orbit term.", "method": "Plane-wave PAW DFT, with a dipole correction and Gaussian smearing of 0.01 eV, extrapolated to none. r²SCAN+rVV10 relaxed the slabs at a cutoff of 570 eV with a shifted 2×2 mesh. rev-vdW-DF2, RPBE-D3 and HSE06-D3 are self-consistent single points on those structures, at 510 eV. D3 is the dftd3 library's, with zero damping for RPBE and Becke–Johnson damping for HSE06. The free adsorbate is in a box, at Γ. The DFT code's cutoffs are the middle of a smooth edge, and its single points have its search for lower electronic states. The slab's runs have no spin, and that with the adsorbate was tested for a magnetic state. This state may have a partly filled band, so it and the clean slab also had single points with a shifted 4×4 mesh. Those move its energy in r²SCAN+rVV10 only by 0.00 eV, and the first mesh's values are kept.", "slab": "The sheet has the bulk crystal's lattice, and one atom is held so that it can't drift. Its cell has 32 Se and 16 W, and one adsorbate on one side, which is 0.66 per nm².", "search": "The learned potential PET-MAD with D3 and another learned potential proposed poses from 240 starts and 48 further moves. DFT took a few steps in 10 trials, and went on to relax 4. The search was for the whole molecule, and didn't look for its reactions, whose products may lie much lower. Starts were put in contact, so a barrier may lie between the gas and a structure here.", "known_errors": "Against 9 measured energies of hydrocarbons, N₂ and CO on graphite or graphene, r²SCAN+rVV10 passed our check. It missed them by 0.01 eV on average (3% of their mean), and changes between like cases by 0.02 eV (7%). The other methods' errors in the energies were 6% in rev-vdW-DF2 and 6% in RPBE-D3. None of those adsorbates had F or Mo, so this case counts as unchecked. In 76 adsorptions of molecules on silicon and, less often, its oxide and nitride, mostly weak ones, the mean differences from our values corrected to CCSD(T) were 8% (0.05 eV) for r²SCAN+rVV10, 10% for rev-vdW-DF2, 12% for ωB97M-V, 15% for RPBE-D3 and 17% for HSE06-D3. In 70 random cases, two searches that were at least as thorough as this one differed by over 0.05 eV in five (by up to 1.2 eV, or about 50%), and in a sixth only one of them found a minimum with the molecule whole. So a lower structure is missed in a few per cent or more. In 25 cases, 1.3 to 2 times the area moved the energy by 0.02 eV on average (1%), and 0.19 at most. In 27 cases on nine crystalline faces, a slab half as thick again moved it by 0.01 eV on average (1%) and 0.08 at most, but on rutile TiO₂(110) the thickness moved it by up to 0.3 eV (12%).", "doubts": ["Some of these results are doubtful; see the notes after them."], "adsorption_energy_eV": {"r²SCAN+rVV10": -0.41, "rev-vdW-DF2": -0.38, "RPBE-D3": -0.51, "HSE06-D3": -0.49}, "agreement": "The 4 functionals agree on the sign. They span 0.13 eV, or 32% of r²SCAN+rVV10's value.", "in_r²SCAN+rVV10": {"geometry": {"about": "A bond here is a distance within 0.4 Å of the sum of two covalent radii, or 0.3 Å with H.", "binding": "No atom of it is within bonding distance of the surface, and it has no ordinary hydrogen bond.", "pair_that_comes_nearest_to_a_bond_ang": {"adsorbate F to surface Se": 3.28}, "height_of_its_lowest_F_over_the_outermost_Se_ang": 2.78, "its_most_changed_bonds_free_and_adsorbed_ang": {"Mo–F": [[1.829, 1.846], [1.829, 1.846], [1.829, 1.846], [1.829, 1.835]]}, "largest_move_in_the_slab_but_for_H_ang": {"Se": 0.01}, "shortest_distance_to_its_periodic_images_ang": 10.59}, "parts_of_the_energy_eV": {"straining_the_slab": 0.0, "straining_the_adsorbate": 0.02, "joining_the_two_in_those_shapes": -0.43}, "rVV10's_term_within_the_whole_eV": -0.23, "bader_charges_e": {"net_on_the_adsorbate's_atoms": -0.23}, "dipole_of_the_free_adsorbate_debye": 0.0, "shift_of_the_vacuum_level_on_adsorption_eV": 0.48, "structure": {"about": "In Å, from the slab's nearest atom, with z along the outward normal.", "cell_ang": [[13.2, 0.0, 0.0], [-6.6, 11.431, 0.0], [0.0, 0.0, 24.0]], "adsorbate": ["Mo -1.63 -0.95 3.87", "F -1.64 0.55 2.79", "F -1.63 -2.45 4.92", "F -0.34 -1.70 2.79", "F -2.93 -1.69 2.80", "F -0.32 -0.19 4.91", "F -2.93 -0.19 4.93"], "nearest_atoms_of_the_slab": ["Se 0.00 0.00 0.00", "Se -1.65 -2.86 0.00", "Se -3.30 0.00 0.00", "Se 1.65 -2.86 0.01", "Se -1.65 2.85 0.01", "Se -4.95 -2.86 0.01", "W 0.00 -1.91 -1.66", "W -1.65 0.95 -1.66", "W -3.30 -1.91 -1.66", "Se 3.30 0.00 0.01"]}}, "orbital_levels_from_the_vacuum_eV": {"about": "A thin slab's edges differ from a thick crystal's, and may be those of either face. An empty level within 1.2 eV of the vacuum is left out.", "r²SCAN+rVV10": {"clean_slab_over_the_whole_zone": {"highest_filled": -5.35, "lowest_empty": -3.65}, "free_adsorbate": {"highest_filled": -11.13, "lowest_empty": -6.26}, "clean_slab_on_the_mesh": {"highest_filled": -5.4, "lowest_empty": -3.58}, "with_the_adsorbate_on_the_mesh": {"highest_filled": -5.89, "lowest_empty": -5.86, "shares_of_those_on_the_adsorbate": [0.06, 0.99]}}, "HSE06": {"clean_slab_over_the_whole_zone": {"highest_filled": -5.48, "lowest_empty": -3.44}, "free_adsorbate": {"highest_filled": -12.32, "lowest_empty": -6.09}, "clean_slab_on_the_mesh": {"highest_filled": -5.54, "lowest_empty": -3.36}, "with_the_adsorbate_on_the_mesh": {"highest_filled": -5.9, "lowest_empty": -5.87, "shares_of_those_on_the_adsorbate": [0.1, 0.98]}}}, "notes_on_the_results": {"doubts": ["In HSE06, the DFT code gave the warning gap_may_close for the slab with the adsorbate.", "With the adsorbate the slab has little or no gap in r²SCAN+rVV10, so the energy may depend more than usual on the cell, the mesh and the functional."]}, "runs_below": "They are those on the slab with its adsorbate, and any that ran out of memory. The references' had like inputs, and are left out with their warnings. The first steps were stopped after six on purpose, which the DFT code can call a failure.", "run_times": ["relaxations with a learned potential, and not DFT (55 atoms): 30 s on one shared H100.", "search for poses with the learned potential PET-MAD-S 1.6.0 and D3 (55 atoms): 410 s on 16 vCPUs (Intel Xeon).", "r²SCAN+rVV10 first steps from several poses in the DFT code, 3 runs (55 atoms): 514 to 1,418 s each on 8 vCPUs (AMD EPYC, Intel Xeon).", "r²SCAN+rVV10 relaxation, 2 runs (55 atoms): 103 to 415 s each on 8 vCPUs (AMD EPYC, Intel Xeon).", "r²SCAN+rVV10 single point, 3 runs (55 atoms): 798 to 3,850 s each on 16 vCPUs (AMD EPYC, Intel Xeon).", "rev-vdW-DF2 and RPBE single points (55 atoms): 129 s on 8 vCPUs (AMD EPYC).", "run in the DFT code that needed more memory: 1,271 s on 8 vCPUs (AMD EPYC).", "HSE06 single point (55 atoms): 1,747 s on 16 vCPUs (Intel Xeon)."]}